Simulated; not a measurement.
{"series": "the step H in the O vacancy + H on a nearby anion → the vacancy + H₂, in a cell of charge +2, at the O vacancy of amorphous Al₂O₃ in a stack of amorphous Al₂O₃ on amorphous In₃GaZn₂O₈, by its depth at interface 1, amorphous In₃GaZn₂O₈ under amorphous Al₂O₃", "what_changes": "its depth, and with it the local bonds and strain, which differ from site to site", "about": "These values are gathered from the members' own records, and the series may have further members that aren't given here. A pair of members is compared in the methods that have both. The methods disagree on it if two put it in opposite orders, each by more than any stated margin, and it's otherwise too close to tell if one is within that margin. Signs are counted likewise. A percentage is null where the mean size is within the margin. Agreement between methods doesn't show that they're right.", "quantities": [{"quantity": "the barrier from the start, in eV", "methods_and_checks": ["Plane-wave PAW DFT, with waves that fade out about a cutoff of 510 eV and end at 561, the one k-point (¼, ¼, ¼) and 0.01 eV of Gaussian smearing. A learned potential proposed each route, and r²SCAN and HSE06 each relaxed its ends and its elastic band, unless a member's note says otherwise. The other hybrids are single points on HSE06's path, and the other functionals on r²SCAN's. Each member has its own lowest route, so the partner atoms can differ, as well as what the series changes. A route has a start and an end. Each is this route's own local minimum, with the reactants or the products side by side, and their lowest form can lie well under it. Against 10 measured activation energies of H₂'s reaction with dangling bonds and of the H's loss, with zero-point terms, HSE06 was 0.35 eV off on average (16% of their size). That missed our marks, but beat predicting no change between like cases. The others' mean misses were: HISS 0.36 eV (17%), r²SCAN 0.39 eV (18%). At the Si and Ge of a channel, its barriers counted from H₂ in the gas were on average 0.33 eV too low (21%), and its energies to free an H atom 0.48 eV too high (18%). Some of the measured barriers count from H₂ dissolved in the oxide, which could move that first error by 0.1 eV (6%) either way. Those are all in Si, SiGe, SiC or SiO₂, and no other material's, passivant's or step's energy was checked."], "members": [{"member": "at a depth of 0.4 Å (O134, which was bonded to three Al)", "note": "In HSE06 and r²SCAN an atom over 5 Å away moves by over 0.4 Å between the ends, so the energies may include a change in the stack itself. The two paths differ in whether In31–O218, O97–Al187, Ga18–O129 and Al170–O222 change, so some of the functionals' spread may come from that.", "HSE06": 1.14, "HISS": 1.3, "r²SCAN": 0.96}, {"member": "at a depth of 1.3 Å (O101, which was bonded to two Al and one Ga)", "note": "In HSE06 and r²SCAN the program warned that an end may lie above its minimum, which would make the barrier from it too low. In HSE06 and r²SCAN an atom over 5 Å away moves by over 0.4 Å between the ends, so the energies may include a change in the stack itself. In HSE06 and r²SCAN the path dips at least 0.06 eV under its start on that side of the top, so the barrier from that dip is higher.", "HSE06": 0.09, "r²SCAN": 0.02}, {"member": "at a depth of 2.2 Å (O122, which was bonded to two Al and one In)", "note": "In r²SCAN another route's start, with the reactants placed otherwise, lies 0.43 eV under this one's, so the barrier from there is that much higher.", "HSE06": 0.93, "HISS": 1.0, "r²SCAN": 0.82}, {"member": "at a depth of 5.2 Å (O79, which was bonded to four Al)", "note": "In HSE06 the program warned that an end may lie above its minimum, which would make the barrier from it too low. In HSE06 and r²SCAN an atom over 5 Å away moves by over 0.4 Å between the ends, so the energies may include a change in the stack itself. In HSE06 the path dips at least 0.15 eV under its start on that side of the top, so the barrier from that dip is higher. The two paths differ in whether Al151–O233 and O73–Al151 change, so some of the functionals' spread may come from that. ", "HSE06": 2.11, "HISS": 2.04}]}, {"quantity": "the reverse barrier, in eV", "methods_and_checks": ["Plane-wave PAW DFT, with waves that fade out about a cutoff of 510 eV and end at 561, the one k-point (¼, ¼, ¼) and 0.01 eV of Gaussian smearing. A learned potential proposed each route, and r²SCAN and HSE06 each relaxed its ends and its elastic band, unless a member's note says otherwise. The other hybrids are single points on HSE06's path, and the other functionals on r²SCAN's. Each member has its own lowest route, so the partner atoms can differ, as well as what the series changes. A route has a start and an end. Each is this route's own local minimum, with the reactants or the products side by side, and their lowest form can lie well under it. Against 10 measured activation energies of H₂'s reaction with dangling bonds and of the H's loss, with zero-point terms, HSE06 was 0.35 eV off on average (16% of their size). That missed our marks, but beat predicting no change between like cases. The others' mean misses were: HISS 0.36 eV (17%), r²SCAN 0.39 eV (18%). At the Si and Ge of a channel, its barriers counted from H₂ in the gas were on average 0.33 eV too low (21%), and its energies to free an H atom 0.48 eV too high (18%). Some of the measured barriers count from H₂ dissolved in the oxide, which could move that first error by 0.1 eV (6%) either way. Those are all in Si, SiGe, SiC or SiO₂, and no other material's, passivant's or step's energy was checked."], "members": [{"member": "at a depth of 0.4 Å (O134, which was bonded to three Al)", "note": "In HSE06 and r²SCAN an atom over 5 Å away moves by over 0.4 Å between the ends, so the energies may include a change in the stack itself. The two paths differ in whether In31–O218, O97–Al187, Ga18–O129 and Al170–O222 change, so some of the functionals' spread may come from that.", "HSE06": 1.25, "HISS": 1.27, "r²SCAN": 1.32}, {"member": "at a depth of 1.3 Å (O101, which was bonded to two Al and one Ga)", "note": "In HSE06 and r²SCAN the program warned that an end may lie above its minimum, which would make the barrier from it too low. In HSE06 and r²SCAN an atom over 5 Å away moves by over 0.4 Å between the ends, so the energies may include a change in the stack itself. In HSE06 and r²SCAN the path dips at least 0.06 eV under its start on that side of the top, so the barrier from that dip is higher.", "HSE06": 0.38, "HISS": 0.45, "r²SCAN": 0.39}, {"member": "at a depth of 2.2 Å (O122, which was bonded to two Al and one In)", "note": "In r²SCAN another route's start, with the reactants placed otherwise, lies 0.43 eV under this one's, so the barrier from there is that much higher.", "HSE06": 0.19, "HISS": 0.25, "r²SCAN": 0.14}, {"member": "at a depth of 5.2 Å (O79, which was bonded to four Al)", "note": "In HSE06 the program warned that an end may lie above its minimum, which would make the barrier from it too low. In HSE06 and r²SCAN an atom over 5 Å away moves by over 0.4 Å between the ends, so the energies may include a change in the stack itself. In HSE06 the path dips at least 0.15 eV under its start on that side of the top, so the barrier from that dip is higher. The two paths differ in whether Al151–O233 and O73–Al151 change, so some of the functionals' spread may come from that. ", "HSE06": 1.1, "HISS": 1.26, "r²SCAN": 1.13}], "agreement": {"margin": 0.05, "all methods": {"on_each_member's_sign": {"agree": 4, "disagree": 0}, "on_each_pair's_order": {"agree": 5, "disagree": 0, "too_close_to_tell": 1}}, "HISS against HSE06": {"on_each_member's_sign": {"agree": 4, "disagree": 0}, "on_each_pair's_order": {"agree": 5, "disagree": 0, "too_close_to_tell": 1}, "mean_difference": 0.0775, "mean_absolute_difference_as_percent_of_the_mean_size": 10.6, "mean_absolute_difference_in_changes_between_members_as_percent_of_their_mean_size": 11.0}, "r²SCAN against HSE06": {"on_each_member's_sign": {"agree": 4, "disagree": 0}, "on_each_pair's_order": {"agree": 6, "disagree": 0}, "mean_difference": 0.015, "mean_absolute_difference_as_percent_of_the_mean_size": 5.5, "mean_absolute_difference_in_changes_between_members_as_percent_of_their_mean_size": 9.7}}}, {"quantity": "the reaction energy, in eV", "methods_and_checks": ["Plane-wave PAW DFT, with waves that fade out about a cutoff of 510 eV and end at 561, the one k-point (¼, ¼, ¼) and 0.01 eV of Gaussian smearing. A learned potential proposed each route, and r²SCAN and HSE06 each relaxed its ends and its elastic band, unless a member's note says otherwise. The other hybrids are single points on HSE06's path, and the other functionals on r²SCAN's. Each member has its own lowest route, so the partner atoms can differ, as well as what the series changes. A route has a start and an end. Each is this route's own local minimum, with the reactants or the products side by side, and their lowest form can lie well under it. Against 10 measured activation energies of H₂'s reaction with dangling bonds and of the H's loss, with zero-point terms, HSE06 was 0.35 eV off on average (16% of their size). That missed our marks, but beat predicting no change between like cases. The others' mean misses were: HISS 0.36 eV (17%), r²SCAN 0.39 eV (18%). At the Si and Ge of a channel, its barriers counted from H₂ in the gas were on average 0.33 eV too low (21%), and its energies to free an H atom 0.48 eV too high (18%). Some of the measured barriers count from H₂ dissolved in the oxide, which could move that first error by 0.1 eV (6%) either way. Those are all in Si, SiGe, SiC or SiO₂, and no other material's, passivant's or step's energy was checked."], "members": [{"member": "at a depth of 0.4 Å (O134, which was bonded to three Al)", "note": "In HSE06 and r²SCAN an atom over 5 Å away moves by over 0.4 Å between the ends, so the energies may include a change in the stack itself. The two paths differ in whether In31–O218, O97–Al187, Ga18–O129 and Al170–O222 change, so some of the functionals' spread may come from that.", "HISS": 0.03}, {"member": "at a depth of 1.3 Å (O101, which was bonded to two Al and one Ga)", "note": "In HSE06 and r²SCAN the program warned that an end may lie above its minimum, which would make the barrier from it too low. In HSE06 and r²SCAN an atom over 5 Å away moves by over 0.4 Å between the ends, so the energies may include a change in the stack itself. In HSE06 and r²SCAN the path dips at least 0.06 eV under its start on that side of the top, so the barrier from that dip is higher."}, {"member": "at a depth of 2.2 Å (O122, which was bonded to two Al and one In)", "note": "In r²SCAN another route's start, with the reactants placed otherwise, lies 0.43 eV under this one's, so the barrier from there is that much higher.", "HSE06": 0.74, "HISS": 0.75, "r²SCAN": 0.68}, {"member": "at a depth of 5.2 Å (O79, which was bonded to four Al)", "note": "In HSE06 the program warned that an end may lie above its minimum, which would make the barrier from it too low. In HSE06 and r²SCAN an atom over 5 Å away moves by over 0.4 Å between the ends, so the energies may include a change in the stack itself. In HSE06 the path dips at least 0.15 eV under its start on that side of the top, so the barrier from that dip is higher. The two paths differ in whether Al151–O233 and O73–Al151 change, so some of the functionals' spread may come from that. ", "HSE06": 1.01, "HISS": 0.79}]}]}